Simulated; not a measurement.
{"material": "amorphous Si₆₄H₃₆ at 2.053 g/cm³", "family": "covalent amorphous films", "design": {"base": "Si", "second": "H", "second_percent": 36, "third": null, "third_percent": 0, "fourth": null, "fourth_percent": 0, "packing": 96}, "nominal_atomic_percent": {"H": 36.0, "Si": 64.0}, "method": "Learned potentials (NEPs) cooled 6 melts of about 133 atoms (starting temperature 1900 to 2200 K) at 4.2 to 300 K/ps, at the design's density. Of several coolings of each, the amorphous one of lowest energy was annealed by the learned potential PET-MAD. The amorphous ones were 6 from NEP89. r²SCAN+rVV10 then relaxed each glass's atoms at 0 K. Springs hindered gas molecules from forming while it was hot, and where there is Si they also hinder any O from bonding to C or H. The density is an input. So fast a quench leaves far more dangling bonds than a real film has, and the composition may really crystallise or unmix. VASP then calculated the cells in r²SCAN+rVV10 at one k-point, without spin. A cell counts as relaxed if no force is over 0.15 eV/Å. A learned potential proposes how the ions follow a strain or a field, and directions in which it slides are pinned. That can leave one cell's modulus a fifth too high. The moduli are Voigt's averages, an upper bound. Neighbours are counted within 0.4 Å of the sum of their covalent radii but not across four-membered rings, and their means are over the atoms other than hydrogen. The mean bond length averages each kind of bond's median, and leaves out bonds to hydrogen. The formation energy is from the elements' crystals and molecules, whose runs had their own cutoff and k-meshes, with no correction. The electrons' responses are plain r²SCAN's. The spectrum is of independent electrons on a finer mesh, with the empty bands raised by HSE06's shift. The index is at 633 nm, from ε∞ in a finite field, with that spectrum's dispersion. A defect's absorption can pull a cell's index below √ε∞.", "check_against_measurements": {"summary": "Against measurements on deposited films, at their measured densities, this method's mean error, and its root-mean-square error in a change, were: Young's modulus 15% high and 31% (9 cases, and 4 with no value); index 31% high and 76% (10 cases, and 7 with no value); dielectric constant κ 4% low and 23% (13 cases, and 1 with no value). Over amorphous materials of all sorts, they were 1% high and 2% for 50 bond lengths, and 1% high and 13% for 53 coordination numbers. The index did no better than predicting no change. No formation energy or thermal conductivity was compared.", "properties": {"Young's modulus": {"bar": "missed, with an error in a change of 31%, against a bar of 22% and 143% for predicting no change", "least_change_taken_as_resolved": "37%"}, "dielectric constant κ": {"bar": "missed, with an error in a change of 23%, against a bar of 15% and 40% for predicting no change", "least_change_taken_as_resolved": "27%"}, "mean bond length": {"bar": "missed, with an error in a change of 2.7% among films, against a bar of 2% and 22% for predicting no change", "least_change_taken_as_resolved": "4%"}, "mean coordination number": {"bar": "missed, with an error in a change of 13% (15% among films), against a bar of 10% and 69% for predicting no change", "least_change_taken_as_resolved": "17%"}}, "failed": {"refractive index": "an error in a change of 76%, against a bar of 3.5% and 18% for predicting no change"}}, "density_g_per_cm3": {"mean": 2.053, "standard_error": 0.0, "cells": 6}, "youngs_modulus_gpa": {"mean": 73.548, "standard_error": 1.681, "cells": 6}, "refractive_index": {"mean": 3.479, "standard_error": 0.017, "cells": 4}, "static_dielectric_constant": {"mean": 11.007, "standard_error": 0.248, "cells": 4}, "mean_coordination": {"mean": 4.0, "standard_error": 0.008, "cells": 6}, "mean_bond_length_angstrom": {"mean": 2.333, "standard_error": 0.002, "cells": 6}, "formation_energy_ev_per_atom": {"mean": 0.199, "standard_error": 0.003, "cells": 6}, "pressure_gpa": {"mean": 3.217, "standard_error": 0.245, "cells": 6}, "reuss_lower_bound_on_youngs_modulus_gpa": 70.383, "neighbours": {"H": {"Si": {"number": 1.007, "median_distance_angstrom": 1.488}}, "Si": {"H": {"number": 0.566, "median_distance_angstrom": 1.488}, "Si": {"number": 3.434, "median_distance_angstrom": 2.333}}}, "notes_on_the_results": {"remarks": ["HSE06's highest filled and lowest empty levels at Γ, which may be a defect's, lie 0.96, 1.51, 0.83, 1.14 eV apart in the cells. It puts the six levels on each side of the gap 0.42 eV further apart, on average, than r²SCAN does.", "The cells' own indices are 3.435, 3.518, 3.489, 3.473.", "These cells' mean spectrum absorbs at the index's wavelength (α is about 40,000 cm⁻¹), so that figure is the real part."]}, "run_times": ["melt and quenches on learned NEPs in LAMMPS, and an anneal on PET-MAD-S 1.6, 6 runs (133 to 134 atoms): 6,898 to 7,056 s each on 4 vCPUs (AMD EPYC).", "r²SCAN+rVV10 relaxation in VASP, 6 runs (133 to 134 atoms): 238 to 687 s each on 16 vCPUs (AMD EPYC, Intel Xeon).", "r²SCAN response to a field in VASP, 4 runs (133 to 134 atoms): 935 to 1,169 s each on 16 vCPUs (AMD EPYC).", "r²SCAN+rVV10 force constants in VASP, 4 runs (133 to 134 atoms): 531 to 1,147 s each on 16 vCPUs (AMD EPYC).", "r²SCAN+rVV10 elastic constants in VASP, 6 runs (133 to 134 atoms): 482 to 741 s each on 16 vCPUs (AMD EPYC, Intel Xeon).", "HSE06 levels in VASP, 4 runs (133 to 134 atoms): 66 to 117 s each on 16 vCPUs (AMD EPYC).", "r²SCAN optical spectrum in VASP, 4 runs (133 to 134 atoms): 307 to 432 s each on 16 vCPUs (AMD EPYC, Intel Xeon)."]}